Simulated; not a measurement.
{"formula": "Y2ZnSb", "space_group": "Amm2", "property": "optical response and colour of a metal", "method": {"name": "r²SCAN+rVV10", "program": "dft", "known_error": "In our tests on 21 metals, its reflectance near 633 nm missed the measured one by 4 percentage points in the median, but by 19 to 28 in copper, TiN and AuAl₂, and in an earlier test by 38 in VN."}, "notes": ["The spectrum is that of independent particles, without local fields or spin–orbit coupling. The free electrons' damping isn't calculated, but taken as 0.1 eV. The transitions between bands are smeared by 0.1 eV, and their lifetimes, which would smooth peaks and dips, are left out.", "A reflectance is a flat surface's at normal incidence, and the colour is that of its mirror reflection in daylight. They and ε are means over polarisations. The film is free-standing and has that mean ε, and the sunlight is AM1.5G. The sphere is far smaller than the wavelength, and a value for a range is a mean over photon energy.", "The lowest plasmon is taken as the first energy at which ε₁ rises through zero with an ε₂ under 2, or under 5 if that zero is sharp. The strongest peak of energy loss can lie far higher. Over 8 eV ε₁ often grazes zero, so the plasmon can be many eV wide, and another zero could have counted. Its energy hasn't been tested against measurement."], "values": {"unscreened_plasma_energy_of_free_electrons_eV": 3.11, "least_unscreened_plasma_energy_over_polarisations_eV": 2.23, "polarisation_of_plasmon_and_onset": "along a", "lowest_plasmon_eV": 13.67, "interband_onset_eV": null, "reflectance_percent": {"450 nm": 38, "550 nm": 36, "633 nm": 39, "650 nm": 39}, "permittivity_at_633_nm": {"ε1": 5.4, "ε2": 12}, "interband_ε2": {"0.5 eV": 49, "0.75 eV": 25, "1 eV": 14, "1.25 eV": 11, "1.5 eV": 7.8, "2 eV": 11, "3 eV": 13, "5 eV": 9.1}, "colour_CIELAB": {"L*": 67, "a*": 4, "b*": -2, "C*": 5}, "sunlight_absorbed_by_an_opaque_piece_percent": 56, "daylight_through_a_10_nm_film_percent": 40, "width_of_hyperbolic_range_eV": 0.0, "absorption_of_a_small_sphere_in_water_um2_per_um3": {"400 to 700 nm": 14, "700 to 1350 nm": 9.5}, "mean_interband_ε2_from_800_to_2500_nm": 19}, "structure": {"cell": {"a": 4.153, "b": 4.333, "c": 11.16}, "sites": [["Y", "2a", 0, 0, 0], ["Y", "2b", 0.5, 0, 0.2856], ["Zn", "2a", 0, 0, 0.7366], ["Sb", "2b", 0.5, 0, 0.5684]], "relaxed_in": "r²SCAN+rVV10", "starting_structure": "a calculated one from the Alexandria database"}, "ground_state": {"method": "r²SCAN+rVV10", "program": "dft", "energy_above_hull_meV_per_atom": 49, "magnetic_order": "none"}, "notes_on_the_results": {"notes": ["The free electrons' plasma energy is 3.11 eV (4.0 along a, 2.2 along b and 2.8 along c). The plasmon is given for light polarised along a, where the crystal conducts best. That polarisation's ε₁ first rises through zero at 1.18 eV, but with an ε₂ of 8.5 that is too damped to count as a plasmon. The lowest zero that is sharp, or has little loss, is the plasmon at 13.67 eV.", "Up to 8 eV, the mean ε₂ of the transitions between bands has local peaks of 50 at 0.5 eV, 11 at 1.9 eV, 13 at 3.0 eV and 12 at 5.4 eV. For light polarised along a, the ε₂ of the transitions between bands is already over 1 at 0.3 eV, the lowest energy that is looked at, so no onset is given. A clear window, in which it stays under 1 just above the plasmon, is looked for only where the plasmon lies under 5 eV.", "At 633 nm, depending on the polarisation, it reflects 43% along a, 36% along b and 38% along c, a contrast of 8 points by the unrounded values.", "Between 0.5 and 5 eV, a small sphere of it in water absorbs with its most prominent peak at 1.39 eV, where its cross-section for each volume is 13 μm² per μm³ and ε is −2.1 + 7.2i for the polarisation that absorbs most. By 5 eV that cross-section has risen further, to 42. The sphere's plasmon needs ε₁ near −3.5 and a small ε₂.", "From 4.78 eV to 5.49 eV, ε₁ is negative for one polarisation and positive for another, and that is the widest of several such stretches. But to count as hyperbolic it has to be larger in size than ε₂ in both, and no such range is 0.05 eV wide. Within that stretch it comes nearest at 5.41 eV, where ε is −1.4 + 9.2i along a, 2.0 + 13i along b and −0.40 + 12i along c."]}, "run_times": {"this_property": ["r²SCAN+rVV10 single point with independent-particle optics (4 atoms, 576 k-points, 288-point k-mesh for the optics, 65 bands, k·p interpolation between the k-points): 49 s on 4 vCPUs (AMD EPYC)."]}}